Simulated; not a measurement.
{"formula": "Na2In2GeSe6", "space_group": "Cc", "property": "orbital make-up of the electronic states", "method": {"name": "r²SCAN+rVV10, with Löwdin's projections of the states", "program": "our DFT code", "known_error": "In our tests on 61 crystals, our DFT code and VASP agreed within 0.05 eV on a centre and 1 point on a share nine times in ten, but another choice of orbitals often changes a share by 10 to 60% of itself, and typically moves a centre by 0.1 eV, or by 0.3 for an early metal's d and 0.7 for a metal's p."}, "notes": ["Our DFT code projects the states on free atoms' orbitals, made orthogonal by Löwdin's method, and our own script averages over energy, so counts and shares are approximate.", "A shell's centre is the mean energy of the middle 80% of its filled states, over all its element's atoms, and its marks are the means around their 10% and 90% points. Its count includes its share of the bonds, so a formally empty shell has one too.", "Energies are from the valence-band top, and states are counted down to −17 eV. A shell may have gaps between its marks, so its centre is a mean and needn't be a level. Weight in a distant band can pull a mark far out, and the centre too.", "The shares of the highest filled and the lowest empty state are means over any states that are degenerate with them. Those within 0.3 eV can differ, since a flatter band nearby can outweigh that state.", "The rest of the states lies in shells that aren't named, such as most elements' outer s, or in no orbital, as between the atoms. Most metals' empty p shells aren't projected on, so their neighbours' counts and shares take in part of that weight.", "These states are calculated without spin–orbit coupling, which would split In 5p and Se 4p.", "The remaining notes are on the crystal's structure and ground state.", "The gap in r²SCAN+rVV10 is typically 20 to 30% too narrow, by our tests."], "structure": {"cell": {"a": 12.725, "b": 8.096, "c": 12.822, "beta": 108.9}, "sites": [["Na", "4a", 0, 0.0763, 0], ["Na", "4a", 0.2184, 0.3052, 0.67], ["In", "4a", 0.0364, 0.4209, 0.3135], ["In", "4a", 0.3513, 0.0644, 0.0087], ["Ge", "4a", 0.2903, 0.226, 0.2551], ["Se", "4a", 0.0185, 0.2758, 0.4854], ["Se", "4a", 0.2103, 0.0038, 0.8112], ["Se", "4a", 0.213, 0.2578, 0.0636], ["Se", "4a", 0.25, 0.4603, 0.3461], ["Se", "4a", 0.4143, 0.2005, 0.6268], ["Se", "4a", 0.4847, 0.235, 0.2999]], "relaxed_in": "r²SCAN+rVV10", "starting_structure": "a measured one from the Crystallography Open Database"}, "values": {"filled_shells": {"In 5s": {"electrons_per_atom": 1.0, "centre_eV": -5.5, "lower_mark_eV": -12.0, "upper_mark_eV": -3.7}, "In 5p": {"electrons_per_atom": 1.6, "centre_eV": null, "lower_mark_eV": null, "upper_mark_eV": -1.2}, "Ge 4s": {"electrons_per_atom": 1.3, "centre_eV": -9.07, "lower_mark_eV": -13.5, "upper_mark_eV": -6.6}, "Ge 4p": {"electrons_per_atom": 2.3, "centre_eV": null, "lower_mark_eV": null, "upper_mark_eV": -2.0}, "Se 4p": {"electrons_per_atom": 4.6, "centre_eV": -1.65, "lower_mark_eV": -4.4, "upper_mark_eV": -0.4}}, "shares_within_0.3_eV_of_the_valence_band_top_percent": {"Se 4p": 97, "In 5p": 1, "the rest": 2}, "shares_within_0.3_eV_of_the_conduction_band_bottom_percent": {"Se 4p": 48, "Ge 4s": 29, "In 5p": 6, "In 5s": 3, "Ge 4p": 2, "the rest": 12}, "shares_of_the_highest_filled_state_percent": {"Se 4p": 97, "the rest": 2}, "shares_of_the_lowest_empty_state_percent": {"Se 4p": 50, "Ge 4s": 32, "In 5p": 6, "In 5s": 1, "the rest": 11}}, "ground_state": {"method": "r²SCAN+rVV10", "program": "our DFT code", "energy_above_hull_meV_per_atom": 0, "magnetic_order": "none"}, "notes_on_the_results": {"notes": ["Part of In 5p lies far down, among the s bands, which pull its lower mark down to −12.3 eV, and can pull its centre too, which comes out at −4.68 eV, so neither is given as a value.", "Part of Ge 4p lies far down, among the s bands, which pull its lower mark down to −12.2 eV, and can pull its centre too, which comes out at −5.11 eV, so neither is given as a value."]}, "run_times": {"this_property": ["Our DFT code, r²SCAN+rVV10 single point with density of states (22 atoms, 48 k-points, 405-point k-mesh for the density of states): 3.0 min on 16 vCPUs (AMD EPYC)."]}}